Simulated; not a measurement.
{"formula": "CaFe2Si2", "space_group": "I4/mmm", "property": "surface energy and work function", "of": {"face": "(1 0 1)", "termination": "half a plane of Ca, with Fe at 0.84 Å beneath it as cut"}, "method": {"name": "r²SCAN on a slab", "program": "dft", "known_error": "In our r²SCAN tests on four faces of Fe and Ni, work functions were 0.25 to 1.0 eV too low, and Fe's mean surface energy matched measurement; other magnets' are untested."}, "notes": ["The slab was started in the crystal's magnetic order, and no other was tried at the face.", "The surface stress is rough: in our test on one face of a metal, it went from 0.8 to 1.9 N/m with the mesh and the thickness.", "The moments are sizes, for each element's outermost atoms, however deep those lie. Each is within a sphere whose radius is about 0.4 of its atom's shortest bond, so a change in that bond at the face changes the value by that alone.", "The cut leaves half of one plane on each side, and a face that ends in a whole plane can have very different values.", "The cut breaks 18.7 Ca–Fe (3.17 to 3.35 Å), 18.7 Ca–Si (3.01 to 3.04 Å), 9.3 Fe–Fe (2.64 Å) and 9.3 Fe–Si (2.38 Å) bonds per nm², for the two new faces together.", "The slab is bare and stoichiometric. A learned potential (PET-OMat) chose its cut and starting positions, from which r²SCAN relaxed it. A reconstruction may have been missed, and no other thickness was tried.", "The remaining notes are on the crystal's structure and ground state.", "r²SCAN puts the magnetic metals Cr, Fe and Co too low in energy beside many of their compounds, so one that has been made can seem unstable, most of all where that element is among its competing phases.", "r²SCAN can give a metal moments that are too large, or that the real one lacks, and can choose the wrong order."], "caution": "The crystal's structure or ground state is in some doubt; see the notes after the results.", "values": {"surface_energy_J_per_m2": 1.66, "work_function_eV": 2.71, "tensile_surface_stress_averaged_over_directions_N_per_m": -0.4, "outer_atoms_move_out_from_slab_middle_A": {"Ca": -0.1}, "moment_within_spheres_of_topmost_atoms_μB": {"Fe": 2.44}, "their_moment_within_spheres_in_the_crystal_μB": {"Fe": 2.35}}, "structure": {"cell": {"a": 3.896, "c": 10.415}, "sites": [["Ca", "2a", 0, 0, 0], ["Fe", "4d", 0, 0.5, 0.25], ["Si", "4e", 0, 0, 0.3796]], "relaxed_in": "r²SCAN", "starting_structure": "a calculated one from the Materials Project", "slab": {"atoms": 40, "thickness_A": 14.8, "surface_cell": {"a": 5.85, "b": 7.76, "gamma": 70.6}}}, "ground_state": {"method": "r²SCAN", "program": "dft", "energy_above_hull_meV_per_atom": 33, "magnetic_order": "antiferromagnetic"}, "notes_on_the_results": {"notes": ["Another cut of this face gives 1.72 J/m², as the mean of its two sides.", "The remaining notes are on the crystal's structure and ground state.", "In its magnetic order, a distortion strains the crystal by up to 1.4% and shifts atoms by up to 0.08 Å, which is averaged out in the structure that is given."]}, "run_times": {"this_property": ["The learned potential PET-OMat, first guess at the structure, which DFT may not use (10 atoms): 14 s on 4 vCPUs (AMD EPYC).", "The learned potential PET-OMat, screening and relaxations of candidate slabs, 4 runs: from 62 s (at most 96 atoms, 1 face) to 3.1 min (at most 96 atoms, 12 faces) on 16 vCPUs, summing to 6.8 min.", "r²SCAN relaxation in a fixed cell, 5 runs (spin-polarised, cell with vacuum): from 46 s to 5.5 min (both of those: 30 atoms, 50 k-points, 6 steps) on 16 vCPUs, summing to 13 min.", "r²SCAN single point, 10 runs (spin-polarised): from 26 s (10 atoms, 1,274 k-points) to 6.3 min (30 atoms, 98 k-points, cell with vacuum) on 16 vCPUs, summing to 29 min.", "Together these used 13 vCPU-hours.", "These runs were for 5 cuts of its faces together."]}}